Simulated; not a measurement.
{"material": "amorphous GaLaO₃ on 4H-SiC", "family": "amorphous insulators on GaN and silicon carbide", "design": {"channel": "4H-SiC", "host": "La", "guest": "Ga", "share": 0.5, "nitrogen": 0}, "what": "one cell of amorphous GaLaO₃", "formula": "Ga21La21O63", "method": "Quenched from the melt with the learned potential PET-MAD, which also gave the vibrations, and relaxed with its cell in r²SCAN (our DFT code). The gap with vibrations is from one snapshot, so its difference from the gap at rest is noisy. A gap is at Γ. It passes over one filled level for every 20 anions, and up to as many empty ones that are spread over fewer than ten atoms. The optical permittivity is from r²SCAN in VASP.", "check_against_measurements": {"summary": "Barriers for holes were compared with 18 photoemission values from three groups, mostly of simple oxides on GaN. A change of insulator within one group's values was 0.63 eV off, against 1.03 eV for predicting no change, but among the metal oxides alone it was hardly better than predicting no change. Barriers for electrons failed the same check (1.6 eV off, no better than no change), and oxynitrides, the interface's own dipole and the other properties are unchecked.", "properties": {"barrier for holes": {"bar": "missed, with an error in a change of 0.63 eV, where 0.5 was allowed and predicting no change gives 1.03", "least_change_taken_as_resolved": "0.65 eV"}}, "failed": {"barrier for electrons": "an error in a change of 1.63 eV, against a bar of 0.50 and 1.60 for predicting no change"}}, "known_limit": "Against 12 measured cases on GaN and SiC, ten of this method's conduction edges were within about 0.8 eV, as often high as low. MgO's was about 3 eV too low, and that of an oxide of Al and Ti 1.5 eV too high. So a change in the barrier for electrons between insulators was no better than predicting none.", "caveats": ["By our own rule, a cell is partly crystallised if its cations' strongest Bragg peak is over half a perfect crystal's. Glassy ones have 0.15 to 0.4 of it, and some lie between.", "The hybrid's gaps of these glasses can miss those of real films by about 2 eV either way. Silica's is 9.9 eV against a measured 8.9 (Afanas'ev and Stesmans, 2000), and MgO's barriers on GaN are 2.3 eV for holes and 0.1 for electrons, against a measured 1.2 and 2.8 (Supardan and colleagues, 2019)."], "quench_ps": 13.8, "partly_crystallised": false, "density_g_cm3": 5.533, "optical_permittivity_zz": 3.665, "gap_ev": {"r2scan": 3.699, "hse06": 4.729, "dielectric_dependent_pbe0": 5.674, "dielectric_dependent_pbe0_with_vibrations": 5.434}, "cations": {"Ga": {"anions_around": 4.286, "median_bond_angstrom": 1.859}, "La": {"anions_around": 6.667, "median_bond_angstrom": 2.472}}, "largest_force_left_ev_angstrom": 0.114, "structure_from_learned_potential": {"lattice_angstrom": [[11.872, 0.0, 0.0], [0.0, 11.872, 0.0], [0.0, 0.0, 11.872]], "sites_fractional": [["O", 0.0566, 0.395, 0.0781], ["Ga", 0.4958, 0.4079, 0.9875], ["La", 0.1723, 0.0815, 0.3064], ["La", 0.5323, 0.8406, 0.221], ["Ga", 0.3991, 0.563, 0.1947], ["Ga", 0.0117, 0.7422, 0.0232], ["O", 0.0844, 0.8668, 0.9716], ["O", 0.2215, 0.4984, 0.7577], ["O", 0.5068, 0.2923, 0.366], ["O", 0.0566, 0.7104, 0.7066], ["O", 0.8442, 0.7776, 0.86], ["O", 0.7111, 0.3341, 0.0293], ["La", 0.2733, 0.1602, 0.9806], ["La", 0.4168, 0.6317, 0.7798], ["O", 0.9833, 0.6056, 0.9561], ["La", 0.5139, 0.231, 0.7753], ["Ga", 0.9351, 0.1708, 0.4842], ["La", 0.5338, 0.1179, 0.4455], ["Ga", 0.8386, 0.6299, 0.8989], ["Ga", 0.7474, 0.8991, 0.8889], ["O", 0.6044, 0.9952, 0.3144], ["O", 0.5143, 0.4778, 0.1275], ["O", 0.3338, 0.136, 0.4365], ["O", 0.4251, 0.5218, 0.3439], ["O", 0.7703, 0.6201, 0.0428], ["Ga", 0.8399, 0.2138, 0.2585], ["La", 0.1753, 0.8411, 0.7832], ["O", 0.3851, 0.7141, 0.173], ["O", 0.5965, 0.6268, 0.6286], ["La", 0.8886, 0.497, 0.4522], ["O", 0.798, 0.3639, 0.2712], ["O", 0.7157, 0.7819, 0.2458], ["La", 0.3146, 0.7594, 0.4533], ["O", 0.8506, 0.1636, 0.6123], ["O", 0.2574, 0.499, 0.1716], ["La", 0.3294, 0.3561, 0.3971], ["O", 0.6733, 0.8629, 0.0208], ["Ga", 0.44, 0.9404, 0.9138], ["La", 0.2014, 0.5376, 0.971], ["O", 0.2943, 0.9894, 0.8819], ["O", 0.986, 0.3143, 0.4654], ["O", 0.5791, 0.4078, 0.8505], ["O", 0.2097, 0.2783, 0.2688], ["La", 0.864, 0.4497, 0.0996], ["Ga", 0.2171, 0.341, 0.7553], ["O", 0.1883, 0.0457, 0.1156], ["O", 0.2857, 0.6784, 0.6337], ["O", 0.5027, 0.7616, 0.4152], ["O", 0.7636, 0.4082, 0.5904], ["Ga", 0.0858, 0.3514, 0.5771], ["La", 0.8641, 0.7994, 0.6489], ["O", 0.9945, 0.9806, 0.2705], ["O", 0.8166, 0.1377, 0.3918], ["O", 0.2201, 0.8811, 0.2999], ["La", 0.785, 0.9357, 0.3551], ["Ga", 0.7368, 0.2651, 0.6344], ["O", 0.2396, 0.3191, 0.5764], ["Ga", 0.7232, 0.5436, 0.66], ["La", 0.9265, 0.1301, 0.7878], ["O", 0.8441, 0.6185, 0.5994], ["O", 0.9638, 0.8627, 0.4798], ["O", 0.212, 0.9137, 0.576], ["Ga", 0.1485, 0.5972, 0.6567], ["O", 0.4684, 0.0314, 0.6288], ["O", 0.7335, 0.2416, 0.7937], ["O", 0.8997, 0.358, 0.9155], ["O", 0.0708, 0.0945, 0.4977], ["O", 0.0242, 0.4816, 0.2766], ["O", 0.7057, 0.9177, 0.7385], ["O", 0.0525, 0.1565, 0.9453], ["Ga", 0.5562, 0.9491, 0.7246], ["La", 0.2578, 0.8509, 0.0868], ["Ga", 0.1475, 0.5754, 0.2467], ["La", 0.2733, 0.1049, 0.6125], ["O", 0.5489, 0.0461, 0.8625], ["O", 0.1912, 0.3392, 0.914], ["O", 0.3877, 0.5059, 0.9308], ["O", 0.4362, 0.9415, 0.0671], ["O", 0.2729, 0.7145, 0.9003], ["O", 0.0704, 0.5041, 0.5605], ["O", 0.7685, 0.5236, 0.8121], ["O", 0.7007, 0.5766, 0.4072], ["O", 0.0081, 0.9636, 0.7056], ["Ga", 0.737, 0.3765, 0.8774], ["Ga", 0.6305, 0.6972, 0.4821], ["Ga", 0.7635, 0.7642, 0.102], ["La", 0.6076, 0.4409, 0.304], ["O", 0.8197, 0.0334, 0.9297], ["O", 0.991, 0.2129, 0.2194], ["O", 0.1156, 0.6888, 0.1363], ["O", 0.9117, 0.813, 0.1197], ["O", 0.1673, 0.6569, 0.3743], ["O", 0.4744, 0.8357, 0.8005], ["Ga", 0.0788, 0.3405, 0.2231], ["Ga", 0.0414, 0.3111, 0.9463], ["O", 0.7254, 0.821, 0.5], ["O", 0.0714, 0.2799, 0.7168], ["Ga", 0.0617, 0.9502, 0.5593], ["La", 0.6597, 0.139, 0.0225], ["La", 0.9739, 0.0271, 0.0803], ["La", 0.0412, 0.8026, 0.3037], ["O", 0.7886, 0.1094, 0.1566], ["O", 0.4685, 0.2501, 0.9896], ["O", 0.3208, 0.2232, 0.7708], ["O", 0.5946, 0.2297, 0.5963]]}, "structure_after_r2scan": {"lattice_angstrom": [[11.99, 0.679, -0.504], [0.679, 11.14, -0.2], [-0.504, -0.2, 12.174]], "sites_fractional": [["O", 0.0831, 0.4211, 0.1223], ["Ga", 0.5185, 0.3946, 0.0317], ["La", 0.1639, 0.0675, 0.3255], ["La", 0.5766, 0.7718, 0.2594], ["Ga", 0.4173, 0.5436, 0.2172], ["Ga", 0.0261, 0.7488, 0.9883], ["O", 0.1026, 0.8784, 0.9678], ["O", 0.2274, 0.4999, 0.7544], ["O", 0.4896, 0.2566, 0.3773], ["O", 0.0641, 0.7199, 0.6903], ["O", 0.8888, 0.7687, 0.8708], ["O", 0.6665, 0.3791, 0.9852], ["La", 0.2688, 0.1632, 0.9932], ["La", 0.4371, 0.6175, 0.7575], ["O", 0.0353, 0.5907, 0.9305], ["La", 0.519, 0.2527, 0.8049], ["Ga", 0.9192, 0.1756, 0.4962], ["La", 0.5252, 0.0592, 0.4572], ["Ga", 0.8813, 0.5957, 0.8989], ["Ga", 0.7834, 0.9056, 0.8891], ["O", 0.601, 0.978, 0.2735], ["O", 0.5514, 0.4747, 0.1653], ["O", 0.3275, 0.1087, 0.4448], ["O", 0.4194, 0.5209, 0.3677], ["O", 0.7936, 0.6299, 0.0218], ["Ga", 0.8178, 0.2164, 0.2586], ["La", 0.1722, 0.8507, 0.7888], ["O", 0.4027, 0.7059, 0.1995], ["O", 0.5631, 0.6563, 0.6108], ["La", 0.8612, 0.52, 0.4447], ["O", 0.7553, 0.3711, 0.2895], ["O", 0.7768, 0.766, 0.2367], ["La", 0.3292, 0.7241, 0.4349], ["O", 0.8387, 0.1605, 0.6123], ["O", 0.3096, 0.4657, 0.1391], ["La", 0.3131, 0.3457, 0.4151], ["O", 0.7038, 0.8884, 0.0107], ["Ga", 0.4289, 0.9323, 0.9015], ["La", 0.2477, 0.5466, 0.9511], ["O", 0.2854, 0.007, 0.8582], ["O", 0.9604, 0.3222, 0.4675], ["O", 0.5943, 0.4605, 0.7529], ["O", 0.1563, 0.2895, 0.3204], ["La", 0.7922, 0.4619, 0.1267], ["Ga", 0.2057, 0.3402, 0.7635], ["O", 0.1974, 0.0533, 0.133], ["O", 0.2945, 0.6327, 0.5979], ["O", 0.4959, 0.814, 0.4248], ["O", 0.7218, 0.4102, 0.5623], ["Ga", 0.0783, 0.3506, 0.5674], ["La", 0.8731, 0.8099, 0.6499], ["O", 0.9924, 0.9789, 0.2701], ["O", 0.8055, 0.1496, 0.3914], ["O", 0.2131, 0.8526, 0.306], ["La", 0.8018, 0.9444, 0.3465], ["Ga", 0.7112, 0.2658, 0.6342], ["O", 0.2316, 0.3086, 0.5778], ["Ga", 0.6875, 0.5468, 0.6598], ["La", 0.9372, 0.1537, 0.7914], ["O", 0.7812, 0.6464, 0.5874], ["O", 0.9668, 0.842, 0.4706], ["O", 0.2139, 0.8988, 0.5863], ["Ga", 0.1569, 0.5935, 0.6375], ["O", 0.4689, 0.0006, 0.6293], ["O", 0.7495, 0.2637, 0.787], ["O", 0.8909, 0.4133, 0.9498], ["O", 0.0589, 0.0877, 0.4975], ["O", 0.9409, 0.5114, 0.2758], ["O", 0.7137, 0.9037, 0.7482], ["O", 0.0513, 0.1891, 0.9651], ["Ga", 0.5619, 0.935, 0.7408], ["La", 0.2705, 0.848, 0.1026], ["Ga", 0.1736, 0.5362, 0.1851], ["La", 0.2837, 0.0893, 0.6261], ["O", 0.5343, 0.0428, 0.8661], ["O", 0.1782, 0.3525, 0.9188], ["O", 0.4334, 0.4627, 0.9118], ["O", 0.4307, 0.946, 0.0519], ["O", 0.306, 0.722, 0.8949], ["O", 0.0556, 0.5148, 0.5482], ["O", 0.7858, 0.5382, 0.7899], ["O", 0.6633, 0.6184, 0.386], ["O", 0.0059, 0.9706, 0.6943], ["Ga", 0.7278, 0.4122, 0.8569], ["Ga", 0.6334, 0.7341, 0.5044], ["Ga", 0.798, 0.7765, 0.0917], ["La", 0.5985, 0.4086, 0.3887], ["O", 0.8633, 0.0334, 0.9138], ["O", 0.94, 0.2558, 0.1892], ["O", 0.1482, 0.6815, 0.1084], ["O", 0.9422, 0.8174, 0.1005], ["O", 0.1803, 0.5898, 0.3272], ["O", 0.4872, 0.8178, 0.8033], ["Ga", 0.031, 0.3676, 0.2531], ["Ga", 0.0402, 0.3577, 0.9816], ["O", 0.7097, 0.8719, 0.4931], ["O", 0.0688, 0.2869, 0.7072], ["Ga", 0.0622, 0.9344, 0.5546], ["La", 0.5948, 0.0627, 0.0912], ["La", 0.9732, 0.0476, 0.0813], ["La", 0.0438, 0.7676, 0.2844], ["O", 0.7741, 0.0998, 0.1617], ["O", 0.4776, 0.2385, 0.0261], ["O", 0.3315, 0.2298, 0.7837], ["O", 0.5742, 0.2123, 0.6174]]}, "run_times": ["r²SCAN and HSE06 on the channel's crystal in our DFT code (8 atoms): 8 s on 16 vCPUs (Intel Xeon).", "melt, quench and vibrations of the glass with PET-MAD, 6 runs (105 atoms): 1,977 to 2,139 s each on 4 vCPUs (AMD EPYC).", "r²SCAN relaxation of the glass in our DFT code, 6 runs (105 atoms): 121 to 1,697 s each on 16 vCPUs (AMD EPYC).", "levels of the glass in our DFT code, once with HSE06 and twice with dielectric-dependent PBE0, 6 runs (105 atoms): 342 to 593 s each on 16 vCPUs (AMD EPYC, Intel Xeon).", "melt and quench of the insulator on the channel with PET-MAD, 10 runs (275 atoms): 693 to 1,661 s each on 16 vCPUs (AMD EPYC, Intel Xeon).", "r²SCAN relaxation of the stack in our DFT code, 10 runs (371 atoms): 341 to 852 s each on 16 vCPUs (AMD EPYC, Intel Xeon)."]}